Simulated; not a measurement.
{"formula": "ZnCoPdO4", "space_group": "Imma", "property": "effective masses", "method": {"name": "r²SCAN+U without spin–orbit coupling or phonons, as the bare bands' conductivity masses, averaged over each edge's carriers at 300 K", "program": "The DFT code and BoltzTraP2 26.3.1"}, "notes": ["A carrier's mass is the harmonic mean over directions.", "The distance to the next band is the least at one k-point, among the states within 0.1 eV of the edge.", "The masses are averaged over magnetic domains.", "The moments are held in their order, which a real crystal may have lost at 300 K. Another order, even of nearly the same energy, can halve or double a heavy mass.", "These masses can depend strongly on the U, and with the same U two codes differed by a quarter in one of our tests. Real carriers in such a crystal may hop as small polarons, which are left out.", "The remaining notes are on the crystal's structure and ground state.", "In our tests on oxides, the gap in r²SCAN with a U missed measured ones by 0.5 eV on average, and was about as often too wide as too narrow.", "r²SCAN+U can choose the wrong magnetic order, or give one to a crystal that really has none."], "caution": "Some of these results are doubtful; see the notes after them.", "values": {"electron_mass_mₑ": 0.46, "electron_masses_by_direction_mₑ": {"along c": 0.36, "along a": 0.46, "along b": 0.61}, "electron_density_of_states_mass_mₑ": 0.45, "effective_density_of_conduction_states_at_300_K_per_cm3": 7.6e+18, "distance_to_the_next_conduction_band_of_its_spin_eV": 0.08, "hole_mass_mₑ": 5.1, "hole_masses_by_direction_mₑ": {"along b": 4.4, "along a": 5.1, "along c": 6.2}, "hole_density_of_states_mass_mₑ": 6.6, "effective_density_of_valence_states_at_300_K_per_cm3": 4.2e+20, "distance_to_the_next_valence_band_of_its_spin_eV": 0.12}, "structure": {"cell": {"a": 5.86, "b": 6.039, "c": 8.673}, "sites": [["Zn", "4e", 0, 0.25, 0.6458], ["Co", "4c", 0.25, 0.25, 0.25], ["Pd", "4a", 0, 0, 0], ["O", "8h", 0, 0.0177, 0.2311], ["O", "8i", 0.2296, 0.25, 0.0001]], "relaxed_in": "r²SCAN+U (U = 2.3 eV on Co)", "starting_structure": "a calculated one from the Alexandria database"}, "ground_state": {"method": "r²SCAN+U", "program": "dft", "energy_above_hull_meV_per_atom": 53, "magnetic_order": "antiferromagnetic"}, "notes_on_the_results": {"notes": ["HSE06 puts a band edge in another valley, so the masses may differ from these.", "The gap of these bands, 0.27 eV, is well under HSE06's, 1.14, but HSE06 can overstate the gaps of such compounds, so either may be the nearer.", "The real crystal may be a metal, without these band edges.", "The magnetic cell is twice as large as the crystal's primitive cell. That folds the bands, so the next band can be the same one, brought from another wavevector."], "on_the_method": {"known_error": "We have no test on magnets or on bands as narrow as its holes', whose masses depend strongly on the functional and the U, and whose real carriers often hop as small polarons."}}, "run_times": {"this_property": ["r²SCAN+U single point with band energies, 7 runs (28 atoms, 288 k-points, spin-polarised): from 66 s (bands at 1 k-point) to 3.8 min (bands at 320 k-points) on 16 vCPUs (AMD EPYC), summing to 18 min.", "BoltzTraP2, band interpolation and Boltzmann transport (28 atoms, 14 bands, 682 irreducible k-points): 31 s on 4 vCPUs (Intel Xeon).", "Together these used 4.9 vCPU-hours."]}}